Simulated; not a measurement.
{"formula": "LaEuIr2B2N2", "space_group": "P4mm", "property": "Mössbauer parameters", "of": {"nucleus": "193Ir"}, "method": {"name": "r²SCAN", "program": "dft", "known_error": "These runs use the DFT code's usual PAW data, as the ground state did."}, "notes": ["The hyperfine field rests on the calculated magnetic order, leaves out its orbital and dipolar parts, which can be as large, and isn't given as a value. It has hardly been tested at this nucleus, and may be several times off.", "Spin–orbit coupling is left out, which can move the gradients at and beside Eu and Ir. In our tests it moved some heavy elements' by next to nothing, and Bi's in Bi₂Se₃ by over half.", "The gradients are those of the magnetic state, whose order, uneven filling of the orbitals or slight distortion can give a site a gradient or an asymmetry that the structure's symmetry forbids.", "The remaining notes are on the crystal's structure and ground state.", "r²SCAN puts Eu's filled 4f levels too high, which narrows the gap of a compound of divalent Eu or closes it, and its volume can be 5% too small. It also binds trivalent Eu too weakly, by about 0.6 eV for each Eu atom beyond its usual error, in our test against measurement.", "r²SCAN can choose the wrong magnetic order in a metal."], "caution": "The crystal's structure or ground state is in some doubt; see the notes after the results.", "structure": {"cell": {"a": 3.823, "c": 7.636}, "sites": [["La", "1a", 0, 0, 0], ["Eu", "1b", 0.5, 0.5, 0.3326], ["Ir", "2c", 0.5, 0, 0.6654], ["B", "1a", 0, 0, 0.5157], ["B", "1b", 0.5, 0.5, 0.8159], ["N", "1a", 0, 0, 0.3249], ["N", "1b", 0.5, 0.5, 0.0091]], "relaxed_in": "r²SCAN", "starting_structure": "a calculated one from the Open Quantum Materials Database"}, "values": {"sites": {"Ir": {"isomer_shift_mm_per_s": 0.7, "quadrupole_splitting_mm_per_s": 6.63, "Vzz_1e21_V_per_m2": 43.0, "asymmetry": 0, "Vzz_axis": "along c", "contact_hyperfine_field_T": null}}}, "ground_state": {"method": "r²SCAN", "program": "dft", "energy_above_hull_meV_per_atom": 0, "magnetic_order": "ferromagnetic", "kind_of_order_is_decided_in_this_method": false}, "notes_on_the_results": {"notes": ["The parameters are for atoms at rest. Velocities are for the γ ray of 73 keV. The splitting has the sign of eQVzz, for the ground level's tabulated quadrupole moment Q of +751 mb (Stone, IAEA, INDC(NDS)-0833, 2021).", "At Ir the calculation gives a contact hyperfine field of −11.7 T, counted as positive along the crystal's net spin moment.", "By Löwdin's projections in the DFT code, Ir's d orbitals hold 7.92 electrons, and dxy + dx²−y² − (dxz + dyz)/2 − dz² is −0.25, with z along the axis of Vzz. These counts move charge from anions to cations, so they compare only between sites with like neighbours, and to about 0.03 electron. A positive imbalance makes Vzz more positive, but uneven p orbitals, which aren't counted, often outweigh it.", "The isomer shift is against Ir metal, from the density at the nucleus by a straight line that is fitted to the measured shifts of 7 sites. So few sites make the known error itself unsure, and five of them are complex ions, which we calculated in salts of our own choice.", "The remaining notes are on the crystal's structure and ground state.", "The magnetic order is undecided, since the lowest states are too close to rank with confidence."]}, "run_times": {"this_property": ["r²SCAN single point with electric field gradients (8 atoms, 3,584 k-points, spin-polarised): 9.7 min on 4 vCPUs (Intel Xeon).", "r²SCAN single point with electric field gradients on a coarser k-mesh as a check (8 atoms, 1,690 k-points, spin-polarised): 4.8 min on 4 vCPUs (Intel Xeon).", "r²SCAN single point (8 atoms, 800 k-points, spin-polarised): 56 s on 4 vCPUs (AMD EPYC).", "Together these used 62 vCPU-minutes."]}}